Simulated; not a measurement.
{"formula": "Ba4AgGa3", "space_group": "Pmm2", "property": "magnetic ground state among collinear orders", "method": {"name": "r²SCAN", "program": "dft", "known_error": "On metals with no moment on V to Ni or in an f shell in our tests, it told rightly whether a magnet has a net moment or is an antiferromagnet in 4 of 7, gave moments to 7 of 18 that have no magnetic order, and made weak magnets' moments several times too large. Its competing phases and elements may have used any of our builds. Put on one zero, their energies agreed within 0.13 meV per atom in nine of ten, but about one magnetic run in fifty ended in another state."}, "notes": ["The moments are spins alone, and a site's is that within a sphere whose radius is about 0.4 of its atom's shortest bond.", "A label such as Ba1 counts that element's sites, in the structure's order.", "The polarisation is averaged over about 0.1 eV."], "caution": "Some of these results are doubtful; see the notes after them.", "values": {"magnetic_order": "ferromagnetic", "kind_of_order_is_decided_in_this_method": false, "net_moment_μB_per_formula_unit": 0.58, "magnetisation_T": 0.024, "site_moments_μB": {"Ba1": 0.04, "Ba3": 0.04, "Ga3": 0.03}, "spin_polarisation_at_fermi_level_percent": 2}, "structure": {"cell": {"a": 4.625, "b": 5.303, "c": 11.481}, "sites": [["Ba", "1a", 0, 0, 0], ["Ba", "1b", 0, 0.5, 0.4975], ["Ba", "1c", 0.5, 0, 0.2897], ["Ba", "1d", 0.5, 0.5, 0.7916], ["Ag", "1a", 0, 0, 0.6963], ["Ga", "1b", 0, 0.5, 0.1956], ["Ga", "1c", 0.5, 0, 0.5955], ["Ga", "1d", 0.5, 0.5, 0.0923]], "relaxed_in": "r²SCAN", "starting_structure": "a calculated one from the Alexandria database"}, "ground_state": {"method": "r²SCAN", "program": "dft", "energy_above_hull_meV_per_atom": 50}, "notes_on_the_results": {"notes": ["The magnetic order is undecided, since a rougher run with opposed spins, which are slight within the atomic spheres, ended near or below parallel spins and wasn't followed up. The values are for the lowest of the other states. DFT often gives a metal weak moments that the real one lacks, so this one's may not be real.", "No state is clearly lower than this one, of those found from seven collinear starts. One rougher run, whose opposed spins are slight within the atomic spheres, ended 0.6 meV per magnetic atom above parallel spins, and isn't counted among the other states. The atoms that count as magnetic here are half of the Ba and 1/3 of the Ga."]}}